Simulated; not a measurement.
{"material": "ZrO2 with Sr on 6.25% of the cation sites and compensating vacancies on 3.12% of the O sites, as a (001) film at +2% biaxial strain", "series": ["ZrO2 with n Sr on cation sites and n anion vacancies, in a cell of 32 formula units, as a (001) film at +2% strain: the number n changes", "Fluorite oxides with 2 Sr on cation sites and 2 anion vacancies, in a cell of 32 formula units, as a (001) film at +2% strain: the host changes", "ZrO2 with 2 Sr on cation sites and 2 anion vacancies, in a cell of 32 formula units, as a (001) film: the strain changes", "ZrO2 with 2 X on cation sites and 2 anion vacancies, in a cell of 32 formula units, as a (001) film at +2% strain: the element X changes"], "method": "Plane-wave PAW DFT in our DFT code, with static nuclei, in a neutral periodic cell of 32 formula units, Zr30Sr2O62. Structures were searched with the learned potential PET-MAD, which also proposed the steps, and relaxed on r²SCAN+rVV10's forces at the k-point (¼, ¼, ¼). Values in r²SCAN, PBEsol and LDA are each relaxed again in that functional, on its own lattice, and HSE06's are single points on the r²SCAN+rVV10 structures. Energies, gaps and charges are taken on four k-points that include Γ, after a search for lower electronic states, which also tries spin in the main method, and in the others if the gap is narrow. A gap is between the last filled and the first empty level there, a defect's included. The smooth cutoff is centred at 570 eV, or 510 eV in HSE06. The film is a bulk cell with no surfaces, whose plane is held at this strain from the same composition's stress-free polar phase (positive is tensile). It can stretch and shear out of that plane. The polar phase's long axis is a, its polar and spacer layers alternate along b, and its polar axis is c. Space groups are those of the pure oxides. The starting state was tested for a plateau by relaxing its atoms further, towards 0.001 eV/Å, and then its cell if they moved, and any fall of over 0.5 meV per formula unit was kept. The reversed states and any minimum on a route weren't tested so. The cations are in one fixed quasi-random arrangement. Coordinations are Hoppe's effective ones, with their weighted bond lengths. The dopants' and vacancies' sites aren't searched again in the reversed state, so it can differ in energy. Uniform reversal is a climbing elastic band on which the rows of anions along c are held in step, as is the ions' net shift along a and b. The atoms are otherwise free. A barrier is its top over the starting state. That top wasn't tested for a second unstable direction, so a lower way may lie beside it. The polarisation is half the charge that a reversal moves along c, by Berry phases. Those phases, and the images' and the reversed state's energies, are at (¼, ¼, ¼). The steepest slope is the field along c at which the band's own path would run downhill throughout. Nothing is relaxed in a field, so it only estimates the intrinsic coercive field. Real films switch by nuclei and moving walls, at lower fields. The free path holds no atoms, and its barrier depends on the cell's size. It was searched with PET-MAD, on which its way between the saddles rests. The other methods have only the saddle that is highest in the main one.", "known_errors": ["The checks against measurements give mean differences, for r²SCAN+rVV10 unless another method is named. Our marks were set beforehand. A value's is in brackets, and changes between compositions or stresses have to be within 50% of their size, with 80% going the right way.", "The polarisation by the tetragonal route, against spontaneous ones inferred from Y-doped HfO2 films: 12% off on 3 values (mark 20%). This met our marks.", "That polarisation, against √3 times the remanent one of (111) HfO2 films with Ce, Y or Zr: 2.1 times as large on 5 values (mark 20%); the changes are 46% off; 2 of 2 go the right way. This missed our marks. A remanent value counts only the part of a film that is polar and switches.", "The steepest slope of a uniform reversal's energy against its polarisation, on the route where it's least, against the coercive fields along c of (111) HfO2 films with Ce, Y or Zr: 7.7 times as large on 5 values (mark 50%). This missed our marks. Films switch by nuclei and moving walls.", "Barriers have no measured values. Other dopants weren't checked, nor the effects of vacancies or strain.", "VASP's r²SCAN+rVV10 differs by 4% on 22 barriers (of 74 meV per formula unit on average).", "In undoped crystals, on 24 barriers (of 106 meV per formula unit on average), the differences from the RPA are 5% for r²SCAN+rVV10, 7% for r²SCAN, 5% for PBEsol, 9% for LDA and 12% for HSE06.", "The free path is searched twice, the second time harder, and the lower sound one is kept. ", "Our DFT code warns that the Berry phases' mesh is coarse, but 2×2×4 k-points changed 15 polarisations by 0.3% at most.", "Another quasi-random arrangement of the dopants changed 48 uniform barriers by 11% on average, and 37 meV per formula unit at most."], "starting_state": {"r²SCAN+rVV10": {"a_b_c_A": [5.399, 5.168, 5.073], "volume_per_cation_site_A3": 35.39, "by_element": {"Sr": {"coordination": 6.3, "bond_A": 2.473, "bader_charge_e": 1.6}, "Zr": {"coordination": 6.3, "bond_A": 2.147, "bader_charge_e": 2.68}, "O": {"coordination": 3.2, "bond_A": 2.152, "bader_charge_e": -1.35}}, "mean_anion_shifts_from_fluorite_A": {"tetragonal_along_a": 0.37, "polar_along_c": 0.25, "antipolar_along_c": 0.254}, "mean_stress_in_the_plane_GPa": 7.1}, "gap_eV": {"r²SCAN+rVV10": 3.85, "HSE06": 4.95}}, "uniform_reversal": {"by the tetragonal structure": {"motion": "The threefold oxygens go back through their fluorite sites, and the same layers end polar.", "no_band_to_a_reversed_state": "In r²SCAN+rVV10 the reversed state relaxed to a structure nearer to the tetragonal phase. It ended 0.31 Å rms from the pure tetragonal phase, with 1 atom over 0.7 Å from its sites, and 17% of the way to the antipolar phase.", "r²SCAN+rVV10": {"tetragonal_minimum": "a distorted one, in which only 22% of the Hf and Zr that could have eight bonds keep them", "anions'_mean_travel_against_the_cations_A": 0.209, "effective_charge_of_an_anion_over_that_travel_e": -1.9, "images": {"charge_switched_uC_per_cm2": [0.0, 4.7, 10.5, 17.1, 24.2, 30.5, 34.9], "energy_meV_per_formula_unit": [0.0, 3.5, 9.0, 14.5, 16.4, 13.9, 10.5], "largest_force_left_eV_per_A": 0.03}}, "top": {"r²SCAN+rVV10": {"a_b_c_A": [5.399, 5.168, 5.083], "angles_deg": [90.7, 91.2, 90.0], "volume_per_cation_site_A3": 35.45, "by_element": {"Sr": {"coordination": 7.0, "bond_A": 2.509, "bader_charge_e": 1.6}, "Zr": {"coordination": 6.0, "bond_A": 2.135, "bader_charge_e": 2.68}, "O": {"coordination": 3.1, "bond_A": 2.141, "bader_charge_e": -1.35}}, "mean_anion_shifts_from_fluorite_A": {"tetragonal_along_a": 0.345, "polar_along_c": 0.104, "antipolar_along_c": 0.125}}, "gap_eV": {"r²SCAN+rVV10": 4.25, "HSE06": 5.38}}}, "with the layers changing roles": {"motion": "The spacer layers turn polar as the polar ones turn into spacers. Halfway is the Pbcn structure, or the tetragonal one where the antipolar shift vanishes.", "no_band_to_a_reversed_state": "In r²SCAN+rVV10 the reversed state relaxed to a structure nearer to the monoclinic phase. It ended 0.23 Å rms from the pure monoclinic phase, with 0 atoms over 0.7 Å from its sites, and 32% of the way to the tetragonal phase."}, "across the cation planes": {"motion": "The threefold oxygens go on through a plane of cations, by the Pbcm structure. That moves charge the opposite way to the other two routes.", "barrier_meV_per_formula_unit": {"r²SCAN+rVV10": 124.6, "r²SCAN": 138.9, "PBEsol": 125.8, "LDA": 117.6, "HSE06": 156.9}, "polarisation_uC_per_cm2": {"r²SCAN+rVV10": 65.4, "r²SCAN": 67.6, "PBEsol": 65.4, "LDA": 63.7}, "steepest_slope_as_a_field_there_and_back_MV_per_cm": {"r²SCAN+rVV10": [14.8, 14.8], "r²SCAN": [15.7, 15.7], "PBEsol": [15.0, 15.1], "LDA": [15.0, 15.0]}, "reversed_state's_energy_meV_per_formula_unit": {"r²SCAN+rVV10": 0.1, "r²SCAN": 0.1, "PBEsol": 0.1, "LDA": 0.0}, "r²SCAN+rVV10": {"anions'_mean_travel_against_the_cations_A": 0.727, "effective_charge_of_an_anion_over_that_travel_e": -2.05, "images": {"charge_switched_uC_per_cm2": [0.0, 18.0, 30.7, 46.6, 65.4, 82.8, 99.1, 112.3, 122.8, 130.8], "energy_meV_per_formula_unit": [0.0, 6.7, 32.8, 73.2, 109.3, 124.6, 111.5, 76.1, 34.8, 6.9, 0.1], "largest_force_left_eV_per_A": 0.03}}, "top": {"r²SCAN+rVV10": {"a_b_c_A": [5.399, 5.168, 4.941], "angles_deg": [90.0, 89.8, 90.0], "volume_per_cation_site_A3": 34.46, "by_element": {"Sr": {"bond_A": 2.504, "bader_charge_e": 1.6}, "Zr": {"coordination": 6.2, "bond_A": 2.15, "bader_charge_e": 2.67}, "O": {"coordination": 3.1, "bond_A": 2.146, "bader_charge_e": -1.34}}, "mean_anion_shifts_from_fluorite_A": {"tetragonal_along_a": 0.338, "polar_along_c": 0.597, "antipolar_along_c": 0.597}, "mean_stress_in_the_plane_GPa": 8.0}, "gap_eV": {"r²SCAN+rVV10": 3.64, "HSE06": 4.75}}}}, "lowest_free_path_found": {"search": "PET-MAD relaxed 2 paths, towards 1 reversed state. The one that was kept, by its r²SCAN+rVV10 top, began as the route across the cation planes, taken by single rows of oxygen. It has 10 high summits in PET-MAD, of which r²SCAN+rVV10 refined 2.", "barrier_meV_per_formula_unit": {"r²SCAN+rVV10": 31.7, "r²SCAN": 35.7, "PBEsol": 28.9, "LDA": 27.5, "HSE06": 39.0}, "r²SCAN+rVV10": {"barrier_eV_per_cell": 1.01, "barrier_over_the_lowest_uniform_one": 0.25, "rows_of_oxygen_at_the_top": {"under a fifth of the way": 4, "on their way": 4, "over four fifths of the way": 0}}, "top": {"r²SCAN+rVV10": {"a_b_c_A": [5.399, 5.168, 5.067], "angles_deg": [92.7, 89.9, 90.0], "volume_per_cation_site_A3": 35.31, "by_element": {"Sr": {"coordination": 6.1, "bond_A": 2.482, "bader_charge_e": 1.61}, "Zr": {"bond_A": 2.156, "bader_charge_e": 2.68}, "O": {"coordination": 3.3, "bond_A": 2.157, "bader_charge_e": -1.35}}, "mean_anion_shifts_from_fluorite_A": {"tetragonal_along_a": 0.331, "polar_along_c": 0.504, "antipolar_along_c": 0.502}, "mean_stress_in_the_plane_GPa": 8.5}, "gap_eV": {"r²SCAN+rVV10": 4.03, "HSE06": 5.1}}}, "changes": {"from": "ZrO2 with Sr on 6.25% of the cation sites and compensating vacancies on 3.12% of the O sites, as a (001) film at 0% biaxial strain", "the barrier to uniform reversal across the cation planes, in meV per formula unit": {"r²SCAN+rVV10": 4.1, "r²SCAN": 9.2, "LDA": -5.0, "HSE06": 11.3, "methods_agree_on_the_sign": "no"}, "the barrier on the lowest free path found, in meV per formula unit": {"LDA": 3.0, "methods_agree_on_the_sign": "yes"}, "the polarisation that reverses across the cation planes, in μC/cm²": {"r²SCAN+rVV10": 3.2, "r²SCAN": 4.1, "LDA": 1.0, "methods_agree_on_the_sign": "yes"}}, "r²SCAN+rVV10_structure_at_the_top_across_the_cation_planes": {"cell_A": [[10.799, 0.0, 0.0], [0.0, 10.336, 0.0], [0.038, -0.001, 9.881]], "fractional_positions": {"Sr": "0.0008 0.9943 0.9814; 0.2488 0.4944 0.2213", "Zr": "0.0165 0.0042 0.4771; 0.9824 0.2456 0.2376; 0.9817 0.2407 0.7231; 0.0129 0.5201 0.9719; 0.0225 0.5019 0.4707; 0.9946 0.7371 0.2370; 0.9855 0.7331 0.7098; 0.2368 0.0202 0.2308; 0.2273 0.0019 0.7321; 0.2552 0.2372 0.9657; 0.2643 0.2331 0.4930; 0.2333 0.5042 0.7257; 0.2674 0.7457 0.9652; 0.2680 0.7408 0.4797; 0.5114 0.0151 0.9766; 0.5229 0.0059 0.4745; 0.4946 0.2442 0.2283; 0.4893 0.2302 0.7202; 0.5096 0.5188 0.9870; 0.5124 0.5142 0.4694; 0.4846 0.7483 0.2303; 0.4827 0.7459 0.7266; 0.7402 0.0188 0.2156; 0.7374 0.0141 0.7334; 0.7651 0.2484 0.9723; 0.7670 0.2460 0.4762; 0.7384 0.5151 0.2261; 0.7269 0.5058 0.7283; 0.7553 0.7443 0.9745; 0.7604 0.7302 0.4826", "O": "0.1357 0.1710 0.1092; 0.1296 0.1534 0.3557; 0.1209 0.1386 0.6024; 0.1241 0.1547 0.8432; 0.0399 0.4266 0.2487; 0.1918 0.4131 0.4825; 0.0543 0.4224 0.7161; 0.1862 0.4228 0.9543; 0.1141 0.6710 0.0935; 0.1257 0.6547 0.3595; 0.1290 0.6386 0.6003; 0.1201 0.6535 0.8471; 0.0636 0.9228 0.2483; 0.1955 0.9224 0.4866; 0.0580 0.9131 0.7199; 0.2098 0.9266 0.9537; 0.3762 0.1080 0.1024; 0.3741 0.1120 0.3498; 0.3805 0.0964 0.6000; 0.3779 0.1114 0.8505; 0.4277 0.3374 0.4274; 0.3116 0.3218 0.7090; 0.4136 0.3473 0.0425; 0.3856 0.6313 0.0965; 0.3883 0.6202 0.3553; 0.3752 0.5963 0.6015; 0.3731 0.5958 0.8515; 0.3155 0.8436 0.2347; 0.4462 0.8295 0.4894; 0.3047 0.8189 0.7254; 0.4481 0.8340 0.9539; 0.6238 0.1558 0.1021; 0.6289 0.1495 0.3512; 0.6267 0.1462 0.5986; 0.6188 0.1516 0.8530; 0.5586 0.4339 0.2273; 0.6858 0.4230 0.4832; 0.5530 0.4136 0.7268; 0.6845 0.4275 0.9714; 0.6261 0.6558 0.1006; 0.6310 0.6515 0.3497; 0.6230 0.6462 0.6041; 0.6208 0.6496 0.8515; 0.5654 0.9274 0.2308; 0.6967 0.9135 0.4761; 0.5638 0.9230 0.7197; 0.6912 0.9341 0.9751; 0.8642 0.1315 0.1063; 0.8766 0.0956 0.3512; 0.8746 0.0963 0.6013; 0.8614 0.1203 0.8473; 0.8016 0.3341 0.2493; 0.9452 0.3189 0.4773; 0.8036 0.3295 0.7130; 0.9342 0.3435 0.9677; 0.8736 0.6079 0.1003; 0.8718 0.6114 0.3522; 0.8692 0.5965 0.6028; 0.8757 0.6120 0.8529; 0.8364 0.8474 0.1596; 0.9381 0.8219 0.4937; 0.8223 0.8376 0.7757"}}, "run_times": ["tighter r²SCAN+rVV10 relaxations of the phases in our DFT code, 5 runs (94 atoms): 46 to 94 s each on 8 vCPUs (AMD EPYC, AMD EPYC 9755).", "one route's r²SCAN+rVV10 relaxations and elastic bands in our DFT code, with starts and steps from PET-MAD, 3 runs (94 atoms): 418 to 1,038 s each on 8 vCPUs (AMD EPYC 9755).", "a search for paths with PET-MAD, and its r²SCAN+rVV10 saddles in our DFT code, 2 runs (94 atoms): 482 to 624 s each on 16 vCPUs (Intel Xeon 6975P-C).", "r²SCAN+rVV10 single points in our DFT code, with a search for lower electronic states and Bader charges (94 atoms): 1,292 s on 8 vCPUs (AMD EPYC 9755).", "the phases, bands and saddle relaxed again in r²SCAN, in our DFT code, with steps from PET-MAD (94 atoms): 608 s on 8 vCPUs (AMD EPYC 9755).", "tighter r²SCAN relaxations of the phases in our DFT code (94 atoms): 221 s on 8 vCPUs (AMD EPYC 9755).", "r²SCAN single points in our DFT code, with a search for lower electronic states (94 atoms): 598 s on 8 vCPUs (AMD EPYC 9755).", "the phases, bands and saddle relaxed again in PBEsol, in our DFT code, with steps from PET-MAD (94 atoms): 471 s on 8 vCPUs (AMD EPYC 9755).", "tighter PBEsol relaxations of the phases in our DFT code (94 atoms): 190 s on 8 vCPUs (AMD EPYC 9755).", "PBEsol single points in our DFT code, with a search for lower electronic states (94 atoms): 121 s on 8 vCPUs (AMD EPYC 9755).", "the phases, bands and saddle relaxed again in LDA, in our DFT code, with steps from PET-MAD (94 atoms): 570 s on 8 vCPUs (AMD EPYC 9755).", "tighter LDA relaxations of the phases in our DFT code (94 atoms): 143 s on 8 vCPUs (AMD EPYC 9755).", "LDA single points in our DFT code, with a search for lower electronic states (94 atoms): 93 s on 8 vCPUs (AMD EPYC 9755).", "HSE06 single points in our DFT code, with a search for lower electronic states (94 atoms): 48 s on one H100.", "r²SCAN+rVV10 single points in our DFT code, with a search for lower electronic states and Berry phases (94 atoms): 903 s on 8 vCPUs (AMD EPYC 9755).", "r²SCAN single points in our DFT code, with a search for lower electronic states and Berry phases (94 atoms): 620 s on 8 vCPUs (AMD EPYC 9755).", "PBEsol single points in our DFT code, with a search for lower electronic states and Berry phases (94 atoms): 151 s on 8 vCPUs (AMD EPYC 9755).", "LDA single points in our DFT code, with a search for lower electronic states and Berry phases (94 atoms): 123 s on 8 vCPUs (AMD EPYC 9755)."]}